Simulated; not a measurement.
{"formula": "LiAl", "space_group": "Fd-3m", "property": "relaxed structure and ground state", "method": {"name": "optB86b-vdW", "program": "VASP 6.6.1", "in_general": "The crystal is relaxed with density functional theory in VASP, a plane-wave PAW code, using optB86b-vdW, a nonlocal van der Waals functional, with spin. DFT starts from a learned potential's guess (PET-MAD or PET-OMat) where that lies near the starting structure, and from the starting structure too where the guess goes far. A few collinear magnetic orders are tried wherever a moment survives, and the relaxation keeps the starting symmetry unless such an order lowers it. All this is at 0 K, for perfectly ordered crystals, without zero-point energy, spin–orbit coupling or a Hubbard U. VASP gives the energies, forces and stresses, and our own optimiser moves the atoms and the cell, with the stress corrected for the finite cutoff."}, "structure": {"origin_choice": 2, "cell": {"a": 6.345}, "sites": [["Li", "8a", 0.125, 0.125, 0.125], ["Al", "8b", 0.375, 0.375, 0.375]], "relaxed_in": "optB86b-vdW", "starting_structure": "a calculated one from the Materials Project", "before_relaxation": {"space_group": "Fd-3m", "origin_choice": 2, "cell": {"a": 6.327}, "sites": [["Li", "8a", 0.125, 0.125, 0.125], ["Al", "8b", 0.375, 0.375, 0.375]]}}, "values": {"volume_Å3_per_atom": 15.97, "density_g_per_cm3": 1.76, "formation_energy_eV_per_atom": -0.199, "band_gap_eV": 0.0, "magnetic_order": "none"}, "notes_on_the_results": {"notes": ["Relaxed LiAl: space group Fd-3m, 4 atoms in the primitive cell, 15.97 Å³ per atom, 1.76 g/cm³", "Neighbours: Li has 4 Li at 2.75 Å and 10 Al (4 at 2.75 and 6 at 3.17 Å). Al has 10 Li (4 at 2.75 and 6 at 3.17 Å) and 4 Al at 2.75 Å.", "Formation energy: −0.199 eV per atom, from bcc Li (space group Im-3m) and fcc Al (space group Fm-3m).", "Magnetism: no moments survive from a start with parallel spins.", "Band gap (optB86b-vdW): none, as the valence and conduction bands overlap, by at least 0.45 eV. The density of states at the Fermi level, averaged over about 0.1 eV, is 0.19 per eV per atom."]}, "run_times": {"this_calculation": ["VASP, optB86b-vdW single point (4 atoms, 4×4×4 k-mesh, spin-polarised, light settings): 9 s on 16 vCPUs (Intel Xeon).", "The learned potential PET-OMat, finite-difference Hessian to precondition DFT's relaxation, 2 runs (4 atoms): 11 to 15 s each on 4 vCPUs (AMD EPYC).", "VASP, optB86b-vdW relaxation, 2 runs (4 atoms, 3 steps): 29 s (7×7×7 k-mesh) and 54 s (12×12×12 k-mesh) on 16 vCPUs.", "VASP, optB86b-vdW single point with band energies (4 atoms, 9×9×9 k-mesh, bands at 290 k-points): 37 s on 16 vCPUs (AMD EPYC).", "Together these used 36 vCPU-minutes."]}}